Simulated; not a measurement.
{"formula": "Pd2MnIn", "space_group": "Fm-3m", "property": "surface energy and work function", "of": {"face": "(1 0 0)", "termination": "half a plane of MnIn, with 2 Pd at 1.59 Å beneath it as cut"}, "method": {"name": "r²SCAN on a slab", "program": "dft", "known_error": "In our r²SCAN tests on four faces of Fe and Ni, work functions were 0.25 to 1.0 eV too low, and Fe's mean surface energy matched measurement; other magnets' are untested."}, "notes": ["The slab was started in the crystal's magnetic order, and no other was tried at the face.", "The surface stress is rough: in our test on one face of a metal, it went from 0.8 to 1.9 N/m with the mesh and the thickness.", "The moments are sizes, for each element's outermost atoms, however deep those lie. Each is within a sphere whose radius is about 0.4 of its atom's shortest bond, so a change in that bond at the face changes the value by that alone.", "The cut leaves half of one plane on each side, and a face that ends in a whole plane can have very different values.", "The cut breaks 19.7 Mn–In (3.19 Å), 19.7 Pd–In (2.76 Å), 19.7 Pd–Mn (2.76 Å) and 9.8 Pd–Pd (3.19 Å) bonds per nm², for the two new faces together.", "The slab is bare and stoichiometric. A learned potential (PET-OMat) chose its cut and starting positions, from which r²SCAN relaxed it. A reconstruction may have been missed, and no other thickness was tried.", "The remaining notes are on the crystal's structure and ground state.", "r²SCAN can give a metal moments that are too large, or that the real one lacks, and can choose the wrong order."], "caution": "The crystal's structure or ground state is in some doubt; see the notes after the results.", "values": {"surface_energy_J_per_m2": 1.6, "work_function_eV": 3.86, "tensile_surface_stress_averaged_over_directions_N_per_m": 1.8, "outer_atoms_move_out_from_slab_middle_A": {"Mn": -0.22, "In": -0.14}, "moment_within_spheres_of_topmost_atoms_μB": {"Mn": 4.32}, "their_moment_within_spheres_in_the_crystal_μB": {"Mn": 4.22}}, "structure": {"cell": {"a": 6.376}, "sites": [["Pd", "8c", 0.25, 0.25, 0.25], ["Mn", "4a", 0, 0, 0], ["In", "4b", 0.5, 0.5, 0.5]], "relaxed_in": "r²SCAN", "starting_structure": "a calculated one from the Materials Project", "slab": {"atoms": 32, "thickness_A": 12.8, "surface_cell": {"a": 6.38, "b": 6.38, "gamma": 90.0}}}, "ground_state": {"method": "r²SCAN", "program": "dft", "energy_above_hull_meV_per_atom": 0, "magnetic_order": "ferromagnetic", "kind_of_order_is_decided_in_this_method": false}, "notes_on_the_results": {"notes": ["Another cut of this face gives 1.6 J/m², as the mean of its two sides.", "The remaining notes are on the crystal's structure and ground state.", "The magnetic order is undecided, since the lowest states are too close to rank with confidence."]}, "run_times": {"this_property": ["The learned potential PET-OMat, first guess at the structure, which DFT may not use (4 atoms): 9 s on 4 vCPUs (Intel Xeon).", "The learned potential PET-OMat, screening and relaxations of candidate slabs, 3 runs (at most 96 atoms): from 23 s (1 face) to 66 s (8 faces) on 16 vCPUs (AMD EPYC), summing to 1.9 min.", "r²SCAN relaxation in a fixed cell, 5 runs (spin-polarised, cell with vacuum, 4 steps): from 19 s (12 atoms, 64 k-points) to 80 s (32 atoms, 36 k-points) on 16 vCPUs (AMD EPYC), summing to 4.0 min.", "r²SCAN single point, 7 runs (spin-polarised): from 22 s (12 atoms, 144 k-points, cell with vacuum) to 93 s (32 atoms, 81 k-points, cell with vacuum) on 16 vCPUs (AMD EPYC), summing to 6.2 min.", "r²SCAN single point, 3 runs (4 atoms, spin-polarised): from 56 s (2,592 k-points) to 1.9 min (3,132 k-points) on 4 vCPUs (AMD EPYC), summing to 4.1 min.", "Together these used 3.5 vCPU-hours.", "These runs were for 5 cuts of its faces together."]}}